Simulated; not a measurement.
{"material": "A free film of wurtzite (P6₃mc) AlN with (10-10) faces, 6 layers of cations thick, in a 3×2 cell, at its crystal's own lattice, bare, doped with 1 × (1 Lu for Al) in the cell", "series": ["A free film of wurtzite (P6₃mc) AlN with (10-10) faces, 6 layers of cations thick, in a 3×2 cell, at its crystal's own lattice, bare, doped with 1 × (a dopant's neutral group) in the cell. What changes is the dopant."], "method": "Plane-wave PAW DFT in VASP 6.6.1, with static nuclei and a 600 eV cutoff, on a neutral periodic film of Al71LuN72 with 14 Å of vacuum and a dipole correction. It was cut from the crystal's r²SCAN+rVV10 structure (indexed on a cell of 3.102, 3.102 and 4.970 Å at 90.0°, 90.0° and 120.0°), with a face of 9.305 × 9.939 Å at 90.0°. The 4f shell of Lu is held in the core. Energies are on a 2×1 k-mesh that is shifted off Γ. Levels are on a 2×2 one with Γ, which can miss a band's edge, and so are HSE06's energies, as differences from r²SCAN+rVV10's. One-shot HSE06 is HSE06's energy and levels on r²SCAN+rVV10's orbitals, without self-consistency. There is no vibrational energy, substrate or electrode. The cell has 72 cation sites, 12 in each layer, so the dopants aren't dilute. At each depth the learned potential PET-MAD, with an electrostatic term of ours, searched their sites and surroundings, from the undoped film's r²SCAN+rVV10 structure. The dopants stay in the named layers of cations, or for an anion beside them, and anything that only balances their charge may lie about a layer further. The middle is only 2 layers under a face's, so it isn't the bulk. It is both central layers, which dopants may share, so the sign of the vacuum's step there can depend on which the search took. r²SCAN+rVV10 relaxed the lowest few, with every atom free and steps from PET-MAD, and the other functionals' values are single points on the lowest that keeps the phase, or failing that the lowest. For the solution energy the undoped film takes up 1 cation of rock-salt LuN and gives off 1 cation of wurtzite AlN. By our own mark, a doped film keeps its phase if the bonds of the half of its cations that lie furthest from the dopants are, as vectors, within 0.16 Å of the undoped film's on average.", "known_errors": ["r²SCAN+rVV10's segregation energies, against 4 estimated from annealed surfaces (Y in ZrO2 and Al2O3, Ca in MgO and Mg in Al2O3): 143% off on average (our mark is 50%), and 3 are too large in size; 4 of 4 have the right sign. This missed our marks. Their trends across dopants, and the solution energies, are unchecked.", "The crystals' ionisation energies in HSE06, one-shot or self-consistent, against 9 from photoemission on oxides and GaN: 7% off on average (our mark is 10%), and 3 are too large in size; the changes between them are 71% off (mark 50%), and 24 of 27 go the right way. This missed our marks.", "A search with twice the effort, from another seed, found a lower form, by over 0.05 eV a cell, in 3 of 35 of the dopants' depths that keep their phase. The largest gain was 1.05 eV a cell, or 70% of their mean solution energy.", "In PBEsol, Quantum ESPRESSO's energies for each area differ from VASP's by 1.1% on average, in 82 of our bare films.", "On average over the 39 of our bare AlN films that had both, one-shot HSE06 differs from self-consistent HSE06 by 0.2% in the energy for each area, +0.12 eV (+1.9%) in the ionisation energy and +0.01 eV (+0.3%) in the gap.", "A dopant's own empty level may be further off. One-shot gaps are wider than self-consistent ones by 10% in TiO2, 32% in CeO2, and within 5% of them in our other compounds that had both.", "A doped film often has several nearly tied forms, and which is lowest can change the vacuum's step by 1 eV, or as much as its whole size."], "thickness_at_the_crystal's_density_nm": 1.61, "segregation_energy_eV_per_Lu": {"about": "The film's energy with the dopants there, over that with them in its middle.", "in the top layer": {"r²SCAN+rVV10": -1.612, "r²SCAN": -1.63, "PBEsol": -1.548, "LDA": -1.457, "one-shot HSE06": -1.654, "methods_agree_on_the_sign": "yes"}, "in the second layer": {"r²SCAN+rVV10": -0.259, "r²SCAN": -0.263, "PBEsol": -0.237, "LDA": -0.219, "one-shot HSE06": -0.244, "methods_agree_on_the_sign": "yes"}}, "about_the_edges": "Against the vacuum beside each face. The film's own edges are its last filled and first empty levels, wherever in the film they lie.", "the_undoped_film's_own_edges_eV": {"r²SCAN+rVV10": {"top": {"ionisation_energy": 5.85, "electron_affinity": 2.64}, "bottom": {"ionisation_energy": 5.85, "electron_affinity": 2.64}, "gap": 3.21}, "one-shot HSE06": {"top": {"ionisation_energy": 6.46, "electron_affinity": 2.48}, "bottom": {"ionisation_energy": 6.46, "electron_affinity": 2.48}, "gap": 3.97}}, "about_the_sites": "Coordinations are Hoppe's effective ones, with their weighted bond lengths, and charges are Bader's.", "with_the_dopants": {"in the top layer": {"search": "PET-MAD relaxed 178 starts, of which 0 left the phase, and r²SCAN+rVV10 relaxed 1. Of PET-MAD's starts, 4 came from the forms that like dopants or hosts take.", "r²SCAN+rVV10_change_in_the_bonds_far_from_them_A": 0.0, "that_change_in_each_layer_from_the_top_A": [0.09, 0.02, 0.0, 0.0, 0.0, 0.0], "solution_energy_eV_per_Lu": {"r²SCAN+rVV10": 0.098, "r²SCAN": 0.05, "PBEsol": 0.098, "LDA": 0.142, "one-shot HSE06": 0.052, "methods_agree_on_the_sign": "yes"}, "change_from_the_undoped_film_in_the_top's_vacuum_over_the_bottom's_eV": {"r²SCAN+rVV10": -0.72, "r²SCAN": -0.73, "PBEsol": -0.69, "LDA": -0.68}, "the_film's_own_edges_eV": {"r²SCAN+rVV10": {"top": {"ionisation_energy": 5.01, "electron_affinity": 2.21}, "bottom": {"ionisation_energy": 5.73, "electron_affinity": 2.93}, "gap": 2.81}, "one-shot HSE06": {"top": {"ionisation_energy": 5.56, "electron_affinity": 2.05}, "bottom": {"ionisation_energy": 6.28, "electron_affinity": 2.77}, "gap": 3.51}}, "r²SCAN+rVV10_sites": [{"what": "Lu", "depth_under_the_top_layer_A": -0.89, "coordination": 3.0, "bond_A": 2.098, "bader_charge_e": 1.88}]}, "in the second layer": {"search": "PET-MAD relaxed 177 starts, of which 0 left the phase, and r²SCAN+rVV10 relaxed 1. Of PET-MAD's starts, 3 came from the forms that like dopants or hosts take.", "r²SCAN+rVV10_change_in_the_bonds_far_from_them_A": 0.0, "that_change_in_each_layer_from_the_top_A": [0.08, 0.07, 0.02, 0.0, 0.0, 0.0], "solution_energy_eV_per_Lu": {"r²SCAN+rVV10": 1.452, "r²SCAN": 1.418, "PBEsol": 1.409, "LDA": 1.379, "one-shot HSE06": 1.461, "methods_agree_on_the_sign": "yes"}, "change_from_the_undoped_film_in_the_top's_vacuum_over_the_bottom's_eV": {"r²SCAN+rVV10": -0.2, "r²SCAN": -0.2, "PBEsol": -0.18, "LDA": -0.18}, "the_film's_own_edges_eV": {"r²SCAN+rVV10": {"top": {"ionisation_energy": 5.66, "electron_affinity": 2.61}, "bottom": {"ionisation_energy": 5.85, "electron_affinity": 2.8}, "gap": 3.05}, "one-shot HSE06": {"top": {"ionisation_energy": 6.26, "electron_affinity": 2.45}, "bottom": {"ionisation_energy": 6.46, "electron_affinity": 2.64}, "gap": 3.81}}, "r²SCAN+rVV10_sites": [{"what": "Lu", "depth_under_the_top_layer_A": 2.09, "coordination": 3.9, "bond_A": 2.14, "bader_charge_e": 1.84}]}, "in the middle": {"search": "PET-MAD relaxed 176 starts, of which 0 left the phase, and r²SCAN+rVV10 relaxed 2. Of PET-MAD's starts, 2 came from the forms that like dopants or hosts take. The others ended +0.03 eV from this one.", "r²SCAN+rVV10_change_in_the_bonds_far_from_them_A": 0.01, "that_change_in_each_layer_from_the_top_A": [0.02, 0.04, 0.07, 0.03, 0.01, 0.0], "solution_energy_eV_per_Lu": {"r²SCAN+rVV10": 1.711, "r²SCAN": 1.681, "PBEsol": 1.646, "LDA": 1.598, "one-shot HSE06": 1.705, "methods_agree_on_the_sign": "yes"}, "change_from_the_undoped_film_in_the_top's_vacuum_over_the_bottom's_eV": {"r²SCAN+rVV10": -0.07, "r²SCAN": -0.07, "PBEsol": -0.06, "LDA": -0.06}, "the_film's_own_edges_eV": {"r²SCAN+rVV10": {"top": {"ionisation_energy": 5.79, "electron_affinity": 2.61}, "bottom": {"ionisation_energy": 5.85, "electron_affinity": 2.67}, "gap": 3.18}, "one-shot HSE06": {"top": {"ionisation_energy": 6.39, "electron_affinity": 2.45}, "bottom": {"ionisation_energy": 6.46, "electron_affinity": 2.52}, "gap": 3.94}}, "r²SCAN+rVV10_sites": [{"what": "Lu", "depth_under_the_top_layer_A": 4.85, "coordination": 4.0, "bond_A": 2.118, "bader_charge_e": 1.84}]}}, "r²SCAN+rVV10_structure_with_the_dopants_in_the_top_layer": {"cell_A": [[9.305, 0.0, 0.0], [0.0, 9.939, 0.0], [0.0, 0.0, 28.7]], "fractional_positions": {"Lu": "0.6668 0.2350 0.7557", "N": "0.6669 0.4374 0.7427; 0.6669 0.9463 0.7410; 0.0008 0.9357 0.7407; 0.3331 0.9358 0.7407; 0.9998 0.4391 0.7406; 0.3340 0.4390 0.7406; 0.5019 0.6884 0.7111; 0.8318 0.6884 0.7111; 0.1669 0.6866 0.7105; 0.8402 0.1853 0.7103; 0.4936 0.1853 0.7103; 0.1668 0.1861 0.7098; 0.8331 0.4400 0.6488; 0.5008 0.4400 0.6488; 0.1669 0.4385 0.6484; 0.1669 0.9396 0.6482; 0.8335 0.9380 0.6480; 0.5004 0.9380 0.6480; 0.6669 0.1885 0.6171; 0.3335 0.6883 0.6170; 0.0003 0.6883 0.6170; 0.6669 0.6883 0.6169; 0.9988 0.1892 0.6168; 0.3350 0.1892 0.6168; 0.6670 0.4388 0.5549; 0.0002 0.4391 0.5548; 0.3338 0.4391 0.5548; 0.0003 0.9388 0.5547; 0.3337 0.9388 0.5547; 0.6670 0.9389 0.5547; 0.1670 0.6888 0.5235; 0.1670 0.1890 0.5235; 0.5004 0.6888 0.5234; 0.8337 0.6888 0.5234; 0.5006 0.1889 0.5234; 0.8334 0.1888 0.5234; 0.1671 0.4389 0.4612; 0.5004 0.4389 0.4612; 0.8337 0.4389 0.4612; 0.1671 0.9389 0.4611; 0.5004 0.9389 0.4611; 0.8337 0.9389 0.4611; 0.0004 0.6890 0.4299; 0.3337 0.6890 0.4299; 0.0004 0.1890 0.4299; 0.3338 0.1890 0.4299; 0.6671 0.6890 0.4299; 0.6671 0.1890 0.4298; 0.0004 0.4387 0.3676; 0.3338 0.4387 0.3676; 0.6671 0.4387 0.3676; 0.0004 0.9387 0.3676; 0.3338 0.9387 0.3675; 0.6671 0.9387 0.3675; 0.1671 0.6892 0.3364; 0.1671 0.1893 0.3364; 0.5004 0.6892 0.3364; 0.8338 0.6892 0.3364; 0.8338 0.1892 0.3363; 0.5004 0.1892 0.3363; 0.1671 0.4365 0.2738; 0.8338 0.4365 0.2738; 0.5005 0.4365 0.2737; 0.1671 0.9365 0.2737; 0.8338 0.9365 0.2737; 0.5005 0.9365 0.2737; 0.3338 0.6871 0.2443; 0.0005 0.6871 0.2443; 0.6672 0.6871 0.2443; 0.3338 0.1871 0.2443; 0.0005 0.1871 0.2443; 0.6672 0.1871 0.2443", "Al": "0.6669 0.7672 0.7333; 0.0002 0.7600 0.7329; 0.3335 0.7601 0.7329; 0.0031 0.2638 0.7311; 0.3306 0.2638 0.7311; 0.8299 0.4949 0.7141; 0.5039 0.4950 0.7141; 0.1669 0.9954 0.7136; 0.1669 0.4969 0.7135; 0.8376 0.9961 0.7122; 0.4963 0.9961 0.7122; 0.8315 0.2500 0.6481; 0.5022 0.2500 0.6481; 0.8334 0.7483 0.6468; 0.5004 0.7484 0.6468; 0.1669 0.7499 0.6466; 0.1669 0.2485 0.6459; 0.9998 0.4967 0.6178; 0.3340 0.4967 0.6178; 0.6669 0.4969 0.6177; 0.6670 0.9976 0.6174; 0.0000 0.9980 0.6174; 0.3338 0.9980 0.6174; 0.6670 0.2481 0.5546; 0.3337 0.7482 0.5544; 0.0003 0.7482 0.5544; 0.3342 0.2484 0.5544; 0.9998 0.2484 0.5544; 0.6670 0.7483 0.5543; 0.1670 0.4979 0.5238; 0.5004 0.4979 0.5237; 0.8336 0.4979 0.5237; 0.1670 0.9981 0.5236; 0.5004 0.9981 0.5236; 0.8336 0.9980 0.5236; 0.1671 0.2480 0.4610; 0.1671 0.7480 0.4610; 0.5004 0.7480 0.4609; 0.5005 0.2480 0.4609; 0.8337 0.7480 0.4609; 0.8336 0.2480 0.4609; 0.0004 0.4983 0.4302; 0.3338 0.4983 0.4302; 0.6671 0.4984 0.4302; 0.0004 0.9984 0.4302; 0.3338 0.9984 0.4301; 0.6671 0.9984 0.4301; 0.0004 0.7473 0.3670; 0.3338 0.7472 0.3670; 0.0004 0.2473 0.3670; 0.3338 0.2473 0.3670; 0.6671 0.7473 0.3670; 0.6671 0.2473 0.3670; 0.1671 0.4996 0.3377; 0.8338 0.4996 0.3377; 0.5004 0.4996 0.3377; 0.1671 0.9996 0.3377; 0.8338 0.9996 0.3377; 0.5004 0.9996 0.3376; 0.1672 0.7456 0.2711; 0.1672 0.2456 0.2711; 0.5005 0.7456 0.2711; 0.8338 0.7456 0.2711; 0.5005 0.2456 0.2710; 0.8338 0.2456 0.2710; 0.0005 0.5111 0.2515; 0.3338 0.5111 0.2515; 0.6672 0.5111 0.2515; 0.0005 0.0111 0.2514; 0.3338 0.0111 0.2514; 0.6672 0.0111 0.2514"}}, "run_times": ["a crystal's r²SCAN+rVV10 relaxation in VASP, with steps from PET-MAD, 2 runs (2 to 4 atoms): 105 to 162 s each on 8 vCPUs (AMD EPYC, Intel Xeon).", "a search of the faces with the learned potential PET-MAD, 4 runs (24 to 144 atoms): 116 to 575 s each on 16 vCPUs (AMD EPYC, Intel Xeon).", "a film's r²SCAN+rVV10 relaxation in VASP, with steps from PET-MAD (24 atoms): 207 s on 16 vCPUs (AMD EPYC).", "a film's r²SCAN+rVV10 relaxation in VASP, with steps from PET-MAD, 5 runs (144 atoms): 875 to 1,402 s each on 32 vCPUs (AMD EPYC, Intel Xeon).", "a search of the dopants' sites with the learned potential PET-MAD, 6 runs (144 atoms): 233 to 322 s each on 32 vCPUs (AMD EPYC).", "a search of the dopants' sites with the learned potential PET-MAD, 3 runs (144 atoms): 56 to 65 s each on 8 vCPUs (AMD EPYC).", "a film's single points in VASP, in r²SCAN+rVV10, r²SCAN, PBEsol and the LDA, with Bader's charges by critic2, 4 runs (144 atoms): 1,818 to 3,469 s each on 32 vCPUs (AMD EPYC, Intel Xeon).", "a film's one-shot HSE06 single point in VASP, after one in r²SCAN+rVV10, 4 runs (144 atoms): 2,404 to 3,872 s each on 32 vCPUs (AMD EPYC, Intel Xeon).", "a crystal's single points in VASP, in r²SCAN+rVV10, r²SCAN, PBEsol and the LDA, with Bader's charges by critic2 (24 atoms): 272 s on 16 vCPUs (AMD EPYC).", "a crystal's one-shot HSE06 single point in VASP, after one in r²SCAN+rVV10 (24 atoms): 249 s on 16 vCPUs (Intel Xeon).", "a crystal's single points in VASP, in r²SCAN+rVV10, r²SCAN, PBEsol and the LDA, with Bader's charges by critic2, 2 runs (2 to 4 atoms): 85 to 229 s each on 8 vCPUs (AMD EPYC, Intel Xeon).", "a crystal's one-shot HSE06 single point in VASP, after one in r²SCAN+rVV10, 2 runs (2 to 4 atoms): 62 to 73 s each on 8 vCPUs (AMD EPYC, Intel Xeon)."]}